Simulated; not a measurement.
{"formula": "LiVO3", "space_group": "C2/c", "property": "dielectric response", "method": {"name": "r²SCAN perturbation theory, at 0 K", "program": "dft"}, "notes": ["The indices and the reflectance, at normal incidence, hold well below the gap and above the vibrations, and the polarisability is by Clausius and Mossotti's relation. A single permittivity is a mean over directions, and the single index and the reflectance follow from the mean electronic permittivity. The principal indices are listed lowest first, and the birefringence is their spread.", "Tensors have x along a and y in the plane of a and b, and a Born tensor is that of the atom at its site's listed position, with a row for each direction of the field. An element's sites are numbered in the structure's order.", "The listed frequencies are harmonic, at Γ and transverse, with each degenerate set given once, and a negative one is imaginary. Stability away from Γ wasn't calculated.", "The remaining notes are on the crystal's structure and ground state.", "In a chromate or an alkali metal's vanadate, the gap in r²SCAN can be too wide, as four were by 15 to 23% in our tests."], "caution": "Some of these results are doubtful; see the notes after them.", "values": {"static_permittivity": null, "electronic_permittivity": 3.66, "ionic_permittivity": null, "refractive_index": 1.91, "principal_refractive_indices": [1.821, 1.898, 2.014], "birefringence": 0.193, "reflectance_below_the_gap": 0.098, "electronic_polarisability_Å3_per_formula_unit": 6.51, "static_permittivity_tensor": null, "electronic_permittivity_tensor": [[3.42, 0, -0.26], [0, 3.6, 0], [-0.26, 0, 3.95]], "born_charges_e": [{"site": "Li1", "mean": 1.38, "tensor": [[1.62, 0, 0.22], [0, 1.36, 0], [0.14, 0, 1.15]]}, {"site": "Li2", "mean": 1.23, "tensor": [[1.49, 0, 0.2], [0, 1.14, 0], [0.23, 0, 1.05]]}, {"site": "V", "mean": 3.88, "tensor": [[3.24, 0.12, -0.73], [-0.15, 3.72, -0.35], [-0.67, 0.54, 4.69]]}, {"site": "O1", "mean": -1.5, "tensor": [[-2.45, 0.14, -0.46], [0.27, -0.98, 0.25], [-0.5, -0.01, -1.08]]}, {"site": "O2", "mean": -2.2, "tensor": [[-1.27, -0.73, 0.97], [-0.61, -1.6, 1.22], [1.01, 1.57, -3.74]]}, {"site": "O3", "mean": -1.47, "tensor": [[-1.07, -0.82, 0.01], [-0.72, -2.39, 0.02], [-0.02, -0.18, -0.96]]}], "infrared_active_frequencies_cm-1": [103, 117, 127, 150, 185, 188, 226, 228, 237, 275, 313, 324, 340, 347, 355, 364, 368, 400, 403, 499, 581, 675, 815, 914, 931, 975, 1007], "permittivity_that_each_adds": null, "other_optical_frequencies_cm-1": [-35, 94, 115, 128, 134, 141, 153, 177, 206, 218, 238, 244, 276, 296, 323, 334, 351, 365, 380, 384, 409, 417, 542, 575, 680, 833, 918, 921, 985, 989], "highest_polar_longitudinal_frequency_cm-1": 1042}, "structure": {"cell": {"a": 10.228, "b": 8.348, "c": 5.838, "beta": 111.24}, "sites": [["Li", "4e", 0, 0.0794, 0.25], ["Li", "4e", 0, 0.7214, 0.25], ["V", "8f", 0.2149, 0.4047, 0.2357], ["O", "8f", 0.1119, 0.1116, 0.6635], ["O", "8f", 0.1475, 0.4707, 0.9224], ["O", "8f", 0.1478, 0.2266, 0.221]], "relaxed_in": "r²SCAN", "starting_structure": "a calculated one from the Materials Project"}, "ground_state": {"method": "r²SCAN", "program": "dft", "energy_above_hull_meV_per_atom": 0, "magnetic_order": "none"}, "notes_on_the_results": {"notes": ["The static permittivity is too unsure to count as a result. A vibration at Γ is imaginary, at 35i cm⁻¹, so in r²SCAN the crystal would distort, unless zero-point motion or heat holds it. The ions' response holds only at a minimum. Moving the atoms along the vibration at 35i cm⁻¹ would lower the space group to P-1. As calculated, the static permittivity would be 7.85 along b, and from 8.25 to 26.2 in the plane of a and c, with a mean of 14.1.", "The lowest optical vibration's kinetic energy is 54% O, 29% V and 17% Li, and the highest one's 77% O and 22% V.", "By site, the lowest vibration's kinetic energy is 40% O3, 29% V and 15% Li2.", "The structure's symmetry forbids piezoelectricity."], "on_the_method": {"known_error": "In our tests against measurements, in r²SCAN, electronic permittivities under 5, in transition metals' compounds, were typically 10% off (4 crystals)."}}, "run_times": {"this_property": ["r²SCAN DFPT Γ-point phonons, permittivity and Born charges with their ground state (20 atoms, 36 k-points, further k-points of its own for the field's response): 31 s on 16 vCPUs (AMD EPYC)."]}}